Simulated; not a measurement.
{"formula": "Bi2SnSe4", "space_group": "Cmcm", "property": "spin–orbit splittings at the band edges", "method": {"name": "r²SCAN with spin–orbit coupling", "program": "dft", "known_error": "In our tests on 11 semiconductors with no atom heavier than tellurium, r²SCAN's split-off energies were typically 5% under the measured ones (in Carrier and Wei, arXiv:cond-mat/0403409), while its gaps are usually too narrow, and its spin splittings have had only one test against measurement (Sakano et al., arXiv:1205.3005)."}, "notes": ["The bands, and so the gap, were made self-consistent with spin–orbit coupling, with no atom moved.", "The crystal has an inversion, which with time reversal keeps every level twofold, so no band's spins are split.", "Coordinates of k are in the reciprocal axes of the conventional cell.", "The remaining notes are on the crystal's structure and ground state.", "The ground state's two gaps alone don't show whether spin–orbit coupling has inverted the bands.", "Without spin–orbit coupling, the gap in r²SCAN+rVV10 of a compound of Pb, Bi or Po can be far wider than the real one, as it is in PbTe and Bi₂Te₃.", "With spin–orbit coupling a gap in r²SCAN+rVV10 is usually too narrow, unless the bands are inverted, so it needn't be nearer the real one than the gap without."], "caution": "Some of these results are doubtful; see the notes after them.", "values": {"r²SCAN_gap_without_the_coupling_eV": 0.79, "r²SCAN_gap_with_the_coupling_eV": 0.19, "valence_top_at": "near k = (0.17, 0, 0)", "conduction_bottom_at": "zone-boundary point k = (0, 1, 0)", "valence_spin_splitting_meV": 0, "valence_spin_splitting_coefficient_α_eV_Å": 0, "conduction_spin_splitting_meV": 0, "conduction_spin_splitting_coefficient_α_eV_Å": 0}, "structure": {"cell": {"a": 4.135, "b": 13.682, "c": 14.157}, "sites": [["Bi", "8f", 0, 0.3599, 0.0637], ["Sn", "4c", 0, 0.0939, 0.25], ["Se", "4a", 0, 0, 0], ["Se", "4c", 0, 0.457, 0.25], ["Se", "8f", 0, 0.2753, 0.6223]], "relaxed_in": "r²SCAN+rVV10", "starting_structure": "a calculated one from the Alexandria database"}, "ground_state": {"method": "r²SCAN+rVV10", "program": "dft", "energy_above_hull_meV_per_atom": 41, "magnetic_order": "none"}, "notes_on_the_results": {"notes": ["In so narrow a gap the coupling may have inverted the bands, which this calculation doesn't check.", "Without the coupling, neither edge is a threefold level that lies clear of the other bands, so no split-off energy is given.", "The remaining notes are on the crystal's structure and ground state.", "Another structure of this formula, one built by analogy with a form of PbBi₂Se₄, in space group R-3m, lies 30 meV per atom below the crystal."]}, "run_times": {"this_property": ["r²SCAN single point, 2 runs (14 atoms): 10 s (24 k-points) and 19 s (96 k-points) on 4 vCPUs (AMD EPYC).", "r²SCAN single point with band energies, 2 runs (14 atoms, 80 k-points): 15 s (bands at 28 k-points) and 18 s (bands at 85 k-points) on 16 vCPUs (AMD EPYC).", "r²SCAN+SOC single point with band energies (14 atoms, 48 k-points, with a search for the band edges over many further k-points): 34 s on 16 vCPUs (AMD EPYC).", "Together these used 20 vCPU-minutes."]}}